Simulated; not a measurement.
{"formula": "C12H6O4S2", "space_group": "P2_1/c", "property": "spin–orbit splittings at the band edges", "method": {"name": "r²SCAN with spin–orbit coupling", "program": "dft", "known_error": "In our tests on 11 semiconductors with no atom heavier than tellurium, r²SCAN's split-off energies were typically 5% under the measured ones (in Carrier and Wei, arXiv:cond-mat/0403409), while its gaps are usually too narrow, and its spin splittings have had only one test against measurement (Sakano et al., arXiv:1205.3005)."}, "notes": ["The bands, and so the gap, were made self-consistent with spin–orbit coupling, with no atom moved.", "The crystal has an inversion, which with time reversal keeps every level twofold, so no band's spins are split.", "Coordinates of k are in the reciprocal axes of the conventional cell.", "The remaining notes are on the crystal's structure and ground state.", "In a crystal of molecules, the gap in r²SCAN+rVV10 was typically 35 to 45% narrower than by G₀W₀ in our tests."], "structure": {"cell": {"a": 6.951, "b": 4.792, "c": 16.267, "beta": 110.62}, "sites": [["C", "4e", 0.0083, 0.087, 0.0369], ["C", "4e", 0.0399, 0.67, 0.835], ["C", "4e", 0.1266, 0.0765, 0.6476], ["C", "4e", 0.1547, 0.2137, 0.5757], ["C", "4e", 0.4125, 0.6887, 0.1626], ["C", "4e", 0.4394, 0.5579, 0.0954], ["H", "4e", 0.097, 0.6012, 0.7847], ["H", "4e", 0.4371, 0.1079, 0.4276], ["H", "4e", 0.5127, 0.646, 0.6982], ["O", "4e", 0.2555, 0.6313, 0.1939], ["O", "4e", 0.3127, 0.1514, 0.5472], ["S", "4e", 0.1652, 0.5731, 0.4076]], "relaxed_in": "r²SCAN+rVV10", "starting_structure": "a measured one from the Crystallography Open Database"}, "values": {"r²SCAN_gap_without_the_coupling_eV": 2.35, "r²SCAN_gap_with_the_coupling_eV": 2.35, "valence_top_at": "near k = (0.21, 0.29, −0.54)", "conduction_bottom_at": "Γ", "valence_spin_splitting_meV": 0, "valence_spin_splitting_coefficient_α_eV_Å": 0, "conduction_spin_splitting_meV": 0, "conduction_spin_splitting_coefficient_α_eV_Å": 0}, "ground_state": {"method": "r²SCAN+rVV10", "program": "dft", "energy_above_hull_meV_per_atom": 411, "magnetic_order": "none"}, "notes_on_the_results": {"notes": ["Without the coupling, neither edge is a threefold level that lies clear of the other bands, so no split-off energy is given.", "The remaining notes are on the crystal's structure and ground state.", "Its volume ends 6% smaller than in the measured structure from which it began. The calculation leaves out thermal and zero-point expansion."]}, "run_times": {"this_property": ["r²SCAN single point, 2 runs (48 atoms): 6 s (24 k-points) and 12 s (80 k-points) on 16 vCPUs (AMD EPYC).", "r²SCAN single point with band energies, 2 runs (48 atoms, 24 k-points): 12 s (bands at 56 k-points) and 12 s (bands at 38 k-points) on 16 vCPUs (AMD EPYC).", "r²SCAN+SOC single point with band energies (48 atoms, 24 k-points, with a search for the band edges over many further k-points): 16 s on 16 vCPUs (AMD EPYC).", "Together these used 15 vCPU-minutes."]}}